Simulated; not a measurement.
{"formula": "YF3", "space_group": "Pnma", "property": "thermal expansion", "method": {"name": "the quasi-harmonic approximation to first order (Grüneisen's relation), by finite displacements in r²SCAN", "program": "The DFT code for the forces and stresses, with our own scripts for the phonons and their sums", "known_error": "In our test of r²SCAN on 31 insulators without moments, mostly simple and all bonded in three dimensions, the mean coefficient near 300 K was typically 9% from the measured one, and nine in ten were within 20%, while the seven whose axes were compared, all uniaxial, were typically 1 × 10⁻⁶/K off along an axis and 4 at worst, which a crystal that expands more may exceed."}, "notes": ["The phonons are frozen waves at 2 special wavevectors, in supercells of up to 32 atoms, with the crystal pulled and pushed by up to 0.8%.", "The modes and the stiffness are kept as at 0 K, so above 300 K a real crystal's coefficient usually rises further than these do.", "In our test, a finer set of wavevectors typically moved the Grüneisen parameter of a group of modes by under 0.1, but by up to 0.4, and its mean frequency by up to 6%.", "Left out are defects, melting and other changes of phase, and any anharmonicity beyond the modes' shift with strain.", "A mean coefficient is over the directions, and at one temperature unless a range is named. The bulk moduli are Reuss's bound. Those at 0 and 300 K are the static lattice's at those temperatures' volumes, so they have only the softening that comes from swelling. The modes are grouped by frequency, and their Grüneisen parameters are weighted by heat capacity. Those, the thermal pressures and any compliances are at the volume of 0 K with zero-point motion, and the mean coefficient is the thermal pressure over three times the modulus there.", "The remaining notes are on the crystal's structure and ground state.", "The gap of a halide in r²SCAN is typically 25 to 35% too narrow, by our tests."], "caution": "Some of these results are doubtful; see the notes after them.", "values": {"mean_linear_expansion_at_300_K_1e-6_per_K": 14.8, "expansion_by_axis_at_300_K_1e-6_per_K": {"a": 0.5, "b": 11.8, "c": 32}, "thermal_pressure_by_axis_at_300_K_MPa_per_K": {"a": 5.0, "b": 4.6, "c": 4.8}, "compliances_at_0_K_per_TPa": null, "mean_linear_expansion_by_temperature_1e-6_per_K": {"100 K": 7.3, "200 K": 12.7, "300 K": 14.8, "400 K": 15.6, "500 K": 16.1, "700 K": null, "1000 K": null, "1300 K": null}, "mean_linear_expansion_from_300_to_1000_K_1e-6_per_K": null, "fully_quasi_harmonic_expansion_at_300_K_1e-6_per_K": null, "mean_gruneisen_parameter_at_300_K": 1.61, "mean_frequency_by_third_of_the_modes_cm-1": {"lowest": 149, "middle": 265, "highest": 398}, "gruneisen_parameter_by_third_of_the_modes": {"lowest": 2.0, "middle": 1.4, "highest": 1.4}, "part_of_mean_expansion_by_third_of_the_modes_1e-6_per_K": {"lowest": 6.7, "middle": 4.4, "highest": 3.7}, "thermal_pressure_at_300_K_MPa_per_K": 4.7, "zero_point_swelling_percent_of_volume": 0.9, "volume_at_300_K_Å3_per_atom": 12.17, "density_at_300_K_g_per_cm3": 4.98, "static_bulk_modulus_GPa": 116, "bulk_modulus_at_0_K_GPa": null, "bulk_modulus_at_300_K_GPa": null, "heat_capacity_at_constant_pressure_at_300_K_J_per_K_mol_atoms": 21.9, "specific_heat_at_300_K_J_per_g_K": 0.599}, "measured": ["Measured: density 5.069 g/cm³.", "Measured: density 5.069 g/cm³ (orthorhombic YF3 type, X-ray density, X-ray diffraction).", "Measured: heat capacity 86.9 J/(mol K) (298 K).", "Measured: heat capacity 22.759 cal/(mol K) (orthorhombic, 298 K).", "Measured: volume 11.95 Å³/atom (diffraction).", "Measured: volume 11.96 Å³/atom (diffraction)."], "structure": {"cell": {"a": 6.376, "b": 6.863, "c": 4.377}, "sites": [["Y", "4c", 0.1311, 0.25, 0.062], ["F", "4c", 0.4774, 0.25, 0.9118], ["F", "8d", 0.1653, 0.5632, 0.8796]], "relaxed_in": "r²SCAN", "starting_structure": "a measured one from the Crystallography Open Database"}, "ground_state": {"method": "r²SCAN", "program": "dft", "energy_above_hull_meV_per_atom": 0, "magnetic_order": "none"}, "notes_on_the_results": {"notes": ["The wavevectors were chosen by the learned potentials PET-OMAD and PET-MAD, which give 25.7 and 14.9 × 10⁻⁶/K for the mean coefficient, on structures that the potentials relaxed and DFT didn't. To judge by them, this set may miss the mean coefficient by 0.4 × 10⁻⁶/K, and an axis by 1.4. In our tests such a set typically missed a denser one's mean coefficient by 1%, and one time in ten by 4%, and an axis by three times as much.", "By 700 K its length along an axis has changed by over 1.7%, beyond which this first-order theory isn't trusted. At face value, and if the crystal stays solid, its mean coefficients in 10⁻⁶/K are 16.5 at 700 K, 16.7 at 1000 K, 16.8 at 1300 K and an average of 16.2 from 300 to 1000 K, none of which is counted as a result.", "The full quasi-harmonic approximation, which lets the crystal soften as it swells, gives 19.0 × 10⁻⁶/K, which differs by over 15%, and so isn't counted as a result. In our test on alkali halides it was 30 to 60% above measurement in PBEsol, and 10 to 25% in r²SCAN, while the first-order value was within 10% in both.", "No mode at these wavevectors has a negative Grüneisen parameter.", "The bulk modulus changes far more steeply with the volume than a crystal's usually does. So only the static one is counted as a result, and the coefficients, which are divided by that at 0 K, are less sure.", "In DFT the crystal passes our test of stability at the wavevectors that give these numbers, near the volume that zero-point motion gives it. It is stable throughout the zone in the learned potentials PET-OMAD, PET-MAD and PET-OMat, on structures that the potentials relaxed and DFT didn't.", "A separate calculation of its harmonic spectrum, by frozen waves, found no imaginary mode at its own wavevectors."]}, "run_times": {"this_property": ["The learned potential PET-OMAD, relaxation, and quasi-harmonic phonons in supercells (16-atom unit cell): 4.1 min on 4 vCPUs (AMD EPYC).", "The learned potential PET-MAD, relaxation, and quasi-harmonic phonons in supercells (16-atom unit cell): 3.5 min on 4 vCPUs (Intel Xeon).", "The learned potential PET-OMat, relaxation, and quasi-harmonic phonons in supercells (16-atom unit cell): 2.0 min on 4 vCPUs (Intel Xeon).", "r²SCAN single point, 30 runs (16 atoms, 120 k-points): 6 to 18 s each on 4 vCPUs (AMD EPYC), summing to 4.0 min.", "r²SCAN single point, 72 runs (32 atoms): from 7 s (24 k-points) to 24 s (36 k-points) on 16 vCPUs, summing to 14 min.", "Together these used 4.7 vCPU-hours."]}}